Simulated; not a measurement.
{"formula": "Ni14PdCu", "space_group": "Amm2", "property": "plasma frequency and Fermi velocity", "method": {"name": "r²SCAN", "program": "The DFT code and BoltzTraP2 26.3.1", "known_error": "In our tests on 28 metals, its plasma frequencies missed the measured ones by 13% in the median and were mostly too high, most of all in the magnets Fe and FeSn, at 1.7 and 2.6 times the measured."}, "notes": ["BoltzTraP2 interpolated the bands from 10634 irreducible k-points. The sums over the Fermi surface are at 300 K, without spin–orbit coupling. The plasma frequency is Drude's, unscreened. All electrons are taken to have one mean free path λ, which isn't calculated. Correlations that make electrons heavier are left out.", "These are the figures of the magnetic order that is given, and can change much with that order.", "The remaining notes are on the crystal's structure and ground state.", "r²SCAN can give a metal moments that are too large, or that the real one lacks, and can choose the wrong order."], "values": {"plasma_frequency_eV": 5.63, "rms_fermi_velocity_1e5_m_per_s": 3.38, "resistivity_times_mean_free_path_1e-16_ohm_m2": 7.83, "lowest_plasma_frequency_eV": 5.3, "highest_plasma_frequency_eV": 5.83, "resistivity_times_mean_free_path_along_best_axis_1e-16_ohm_m2": 7.36, "resistivity_times_mean_free_path_along_worst_axis_1e-16_ohm_m2": 8.72, "spin_polarisation_of_current_percent": 63}, "structure": {"cell": {"a": 8.152, "b": 4.978, "c": 8.636}, "sites": [["Ni", "2a", 0, 0, 0], ["Ni", "2a", 0, 0, 0.5003], ["Ni", "4c", 0.2451, 0, 0.1634], ["Ni", "4c", 0.2488, 0, 0.6652], ["Ni", "4d", 0, 0.2501, 0.7488], ["Ni", "4e", 0.5, 0.2489, 0.0824], ["Ni", "8f", 0.2432, 0.2471, 0.9169], ["Pd", "2b", 0.5, 0, 0.3324], ["Cu", "2b", 0.5, 0, 0.833]], "relaxed_in": "r²SCAN", "starting_structure": "a calculated one from the Alexandria database"}, "ground_state": {"method": "r²SCAN", "program": "dft", "energy_above_hull_meV_per_atom": 58, "magnetic_order": "ferromagnetic"}, "notes_on_the_results": {"notes": ["The plasma frequency is 5.83 eV along c, 5.74 along b and 5.30 along a, with a root mean square of 5.63.", "The resistivity times λ is 7.36 × 10⁻¹⁶ Ω m² along c, 7.54 along b and 8.72 along a, with a harmonic mean of 7.83.", "The mean plasma frequency is 5.09 eV for the majority spin and 2.41 eV for the minority spin, which add in squares. In these sums the two spins have 0.15 and 1.02 states per eV and atom, with root-mean-square velocities of 8.58 and 1.54 × 10⁵ m/s. With one relaxation time, the current's spin polarisation is 63%, in favour of the majority spin."]}, "run_times": {"this_property": ["r²SCAN single point with band energies, 80 runs (16 atoms, 1,296 k-points, spin-polarised): from 2.1 min (bands at 160 k-points) to 8.3 min (bands at 247 k-points) on 16 vCPUs, summing to 6.3 h.", "BoltzTraP2, band interpolation and Boltzmann transport, 4 runs (16 atoms): from 33 s (33 bands, 90 irreducible k-points) to 64 s (34 bands, 1,379 irreducible k-points) on 4 vCPUs (AMD EPYC), summing to 2.9 min.", "BoltzTraP2, band interpolation and Boltzmann transport, 2 runs (16 atoms, 34 bands): 83 s (3,848 irreducible k-points) and 6.2 min (10,634 irreducible k-points) on 32 vCPUs (AMD EPYC).", "Together these used 105 vCPU-hours."]}}